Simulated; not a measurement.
{"formula": "Y5Al", "space_group": "Cmmm", "property": "magnetic ground state among collinear orders", "method": {"name": "r²SCAN", "program": "dft", "known_error": "On metals with no moment on V to Ni or in an f shell in our tests, it told rightly whether a magnet has a net moment or is an antiferromagnet in 4 of 7, gave moments to 7 of 18 that have no magnetic order, and made weak magnets' moments several times too large. Its competing phases and elements may have used any of our builds. Put on one zero, their energies agreed within 0.13 meV per atom in nine of ten, but about one magnetic run in fifty ended in another state."}, "notes": ["The moments are spins alone, and a site's is that within a sphere whose radius is about 0.4 of its atom's shortest bond.", "A label such as Y1 counts that element's sites, in the structure's order."], "caution": "Some of these results are doubtful; see the notes after them.", "values": {"magnetic_order": "antiferromagnetic", "kind_of_order_is_decided_in_this_method": true, "net_moment_μB_per_formula_unit": 0.0, "site_moments_μB": {"Y1": [0.31, -0.31], "Y2": [0.17, -0.17], "Y3": [0.14, -0.14], "Al": [0.05, -0.05]}, "list_of_orders": [{"order": "the ground state's order (spins opposed in all of the Y2–Y2 pairs at 3.54 Å and none of the Y1–Y1 pairs at 4.85 Å)", "energy_meV_per_magnetic_atom": -3.2}, {"order": "spins opposed in none of the Y2–Y2 pairs at 3.54 Å and half of the Y1–Y1 pairs at 4.85 Å", "energy_meV_per_magnetic_atom": -0.8}, {"order": "parallel spins (0.3 μB on only 1/3 of the Y)", "energy_meV_per_magnetic_atom": 0}]}, "structure": {"cell": {"a": 4.843, "b": 15.09, "c": 4.847}, "sites": [["Y", "2a", 0, 0, 0], ["Y", "4i", 0, 0.3356, 0], ["Y", "4j", 0, 0.1552, 0.5], ["Al", "2c", 0.5, 0, 0.5]], "relaxed_in": "r²SCAN", "starting_structure": "a calculated one from the Alexandria database"}, "ground_state": {"method": "r²SCAN", "program": "dft", "energy_above_hull_meV_per_atom": 92}, "notes_on_the_results": {"notes": ["By their coarse meshes of k-points, the list's energies can be several meV off.", "Another structure of this formula, one from Alexandria in space group P4/mmm, lies 43 meV per atom below the crystal.", "Spins are parallel out to 3.47 Å, and opposed in all of the Y2–Y2 pairs at 3.54 Å and in none of the Y1–Y1 pairs at 4.85 Å. The spins form (010) layers 2.6 Å apart, three up and three down. DFT often gives a metal weak moments that the real one lacks, so this one's may not be real.", "This is the lowest state found from eight collinear starts. The list's distances and energies, per magnetic atom, are from rougher runs with fewer k-points, on the structure relaxed from parallel spins. With the full k-points, and relaxed only where that promised a gain, this state lies 4.2 meV per magnetic atom below parallel spins. Relaxing this order promised next to no gain, so its structure is the one to which the parallel start relaxed. The list leaves out further states, from +3.6 up. The atoms that count as magnetic here are 3/5 of the Y."]}}